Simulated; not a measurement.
{"formula": "Cs2PdTeO6", "space_group": "P-3m1", "property": "effective masses", "method": {"name": "r²SCAN without spin–orbit coupling or phonons, as the bare bands' conductivity masses, averaged over each edge's carriers at 300 K", "program": "The DFT code and BoltzTraP2 26.3.1"}, "notes": ["A carrier's mass is the harmonic mean over directions.", "The distance to the next band is the least at one k-point, among the states within 0.1 eV of the edge.", "The remaining notes are on the crystal's structure and ground state.", "In our tests on compounds of Rh, Ir, Pd, Pt or Au with oxygen or a halogen, the gap in r²SCAN was typically 30 to 50% narrower than HSE06's, which may itself be too wide."], "caution": "Some of these results are doubtful; see the notes after them.", "values": {"electron_mass_mₑ": 5.8, "electron_masses_by_direction_mₑ": {"in the ab plane": 16, "along c": 2.5}, "electron_density_of_states_mass_mₑ": 11, "effective_density_of_conduction_states_at_300_K_per_cm3": 8.9e+20, "conduction_bottom_at": "L", "distance_to_the_next_conduction_band_eV": 0.0, "hole_mass_mₑ": 8.6, "hole_masses_by_direction_mₑ": {"in the ab plane": 25, "along c": 3.7}, "hole_density_of_states_mass_mₑ": 8.6, "effective_density_of_valence_states_at_300_K_per_cm3": 6.4e+20, "valence_top_at": "Γ", "distance_to_the_next_valence_band_eV": 0.08}, "structure": {"cell": {"a": 6.446, "c": 5.348}, "sites": [["Cs", "2d", "1/3", "2/3", 0.2009], ["Pd", "1a", 0, 0, 0], ["Te", "1b", 0, 0, 0.5], ["O", "6i", 0.1321, 0.8679, 0.7386]], "relaxed_in": "r²SCAN", "starting_structure": "a calculated one from the Alexandria database"}, "ground_state": {"method": "r²SCAN", "program": "dft", "energy_above_hull_meV_per_atom": 0, "magnetic_order": "none"}, "notes_on_the_results": {"on_the_method": {"known_error": "We have no test on bands as narrow as its electrons' and holes', whose masses depend strongly on the functional, and whose real carriers often hop as small polarons."}}, "run_times": {"this_property": ["r²SCAN single point with band energies (10 atoms, 60 k-points, bands at 51 k-points): 14 s on 4 vCPUs (Intel Xeon).", "r²SCAN single point with band energies, 3 runs (10 atoms, 60 k-points): from 6 s (bands at 220 k-points) to 10 s (bands at 320 k-points) on 16 vCPUs (Intel Xeon), summing to 26 s.", "BoltzTraP2, band interpolation and Boltzmann transport (10 atoms, 8 bands, 231 irreducible k-points): 3 s on 4 vCPUs (AMD EPYC).", "Together these used 8.1 vCPU-minutes."]}}